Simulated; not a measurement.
{"formula": "YbPu(BO3)2", "space_group": "R-3", "property": "relaxed structure and formation energy", "method": {"name": "r²SCAN+U (U = 1 eV on Pu)", "program": "dft", "known_error": "On 18 oxides and halides of Np and Pu in our tests, each left out of the fit of its elements' energies, it missed measured formation enthalpies by 0.04 eV per atom on average, but, partly against estimated enthalpies, it put some halides 0.05 to 0.27 too low."}, "notes": ["The values with spin–orbit coupling rest on a further run, with no atom moved and the spins started along c. All the others leave it out.", "The hull is built from a list of measured and predicted phases of these elements, in the same method. Most of those were relaxed by a learned potential and then loosely by DFT, which in a few left the potential's cell as it was.", "The energies of the metals with a U, and of O₂, F₂ and Cl₂, each have a shift that is fitted to measured formation enthalpies.", "The density takes Pu's mass number as 244.", "The formation energy is relative to fcc Yb, Pu's fitted energy, α-rhombohedral B and O₂'s fitted energy.", "Our list of phases has no other structure of this formula, so none was compared.", "r²SCAN binds trivalent Yb too weakly, by about 0.6 eV for each Yb atom beyond its usual error, and divalent YbCl₂ by 0.4, in our tests against measurement. It also puts Yb's filled 4f levels too high, which narrows the gap of a compound of divalent Yb or closes it.", "The moments on plutonium are the spins alone, without the orbital moment, which opposes the spin and is usually as large or larger. The real moments on plutonium, and their order, may be quite different, or they may vanish. With five 5f electrons plutonium's real moment is about 1 μB at most, and with six it is zero, so a larger spin here doesn't mean a larger real moment.", "Plutonium has no stable isotope, so this crystal is radioactive.", "The formation energy isn't corrected for spin–orbit coupling.", "r²SCAN+U can choose the wrong magnetic order, or give one to a crystal that really has none."], "caution": "Some of these results are doubtful; see the notes after them.", "values": {"formation_energy_eV_per_atom": -3.221, "energy_above_hull_meV_per_atom": 20, "band_gap_eV": 0.0, "states_at_fermi_level_per_eV_per_atom": 0.79, "unenhanced_sommerfeld_coefficient_mJ_per_K2_per_mol_of_atoms": 1.85, "density_g_per_cm3": 7.22, "volume_Å3_per_atom": 12.31, "magnetic_order": "ferrimagnetic", "kind_of_order_is_decided_in_this_method": false, "net_moment_μB_per_formula_unit": 4.0, "band_gap_with_spin_orbit_eV": 0.0, "states_at_fermi_level_with_spin_orbit_per_eV_per_atom": 0.86, "dimensions_of_bonding": 3, "is_polar": false, "nearest_neighbours_Å": {"B–O": 1.38, "Yb–O": 2.28, "Pu–O": 2.35}, "neighbours": {"Yb": "6 O at 2.28 Å [YbO₆ octahedron]", "Pu": "6 O at 2.35 Å [PuO₆ octahedron, angles 85 to 95°]", "B": "3 O at 1.38 Å", "O": "1 B at 1.38 Å, 1 Yb at 2.28 Å and 1 Pu at 2.35 Å"}, "lowest_mixture_of_other_formulas": [{"formula": "PuBO3", "space_group": "Cmcm", "share_of_atoms": 0.5, "formation_energy_eV_per_atom": -3.243, "structure_is_from": "OQMD"}, {"formula": "YbBO3", "space_group": "C2/c", "share_of_atoms": 0.5, "formation_energy_eV_per_atom": -3.24, "structure_is_by_analogy": true}], "energy_above_that_mixture_meV_per_atom": 20}, "structure": {"cell": {"a": 4.995, "c": 17.083}, "sites": [["Yb", "3a", 0, 0, 0], ["Pu", "3b", 0, 0, 0.5], ["B", "6c", 0, 0, 0.2533], ["O", "18f", -0.0044, 0.2736, 0.2526]], "relaxed_in": "r²SCAN+U (U = 1 eV on Pu)", "before_relaxation": {"source": "a calculated one from the Alexandria database", "space_group": "R-3", "cell": {"a": 5.019, "c": 16.801}, "sites": [["Yb", "3a", 0, 0, 0], ["Pu", "3b", 0, 0, 0.5], ["B", "6c", 0, 0, 0.2477], ["O", "18f", 0.0109, 0.2816, 0.2477]]}}, "notes_on_the_results": {"notes": ["DFT reaches this structure both by itself and after a learned potential has taken the relaxation's first steps. No distortion of lower symmetry was looked for, except any that an order of spins or orbitals brings, so the crystal may be unstable against one.", "The states at the Fermi level are averaged over about 0.1 eV. Its bands overlap so little that this average may be what gives it most of them, so they and the Sommerfeld coefficient are only rough.", "Through its 6 O, Yb shares corners with 6 Pu and 6 B. Through its 6 O, Pu shares corners with 6 Yb and 6 B. Through its 3 O, B shares corners with 3 Yb and 3 Pu.", "The relaxed crystal is itself among the listed phases, one from Alexandria.", "The magnetic order is undecided, since the lowest states are too close to rank with confidence.", "An earlier run with moments ended about 67 meV per atom below the ground state that is given, in a state of the electrons that the final runs didn't find again. So the crystal's energy is probably too high by about that, and the differences between its magnetic orders are in doubt.", "Occupations of the f shells' natural orbitals, out of 1 for each spin, with U = 1 eV on Pu: Pu, majority 0.99 × 4, 0.74, 0.09 × 2 and minority 0.06 × 2, 0.04, 0.02 × 2, 0.01, 0.00. These 5f orbitals are found without spin–orbit coupling, which would mix them, so the real states are combinations of them.", "The electrons with a U may settle in several states, and this is the lowest that a search found in this cell.", "Any gap is under 0.05 eV, as the valence and conduction bands touch or nearly do. They are at most 0.02 eV apart.", "The crystal comes out as a metal with its U, which suits insulators: a U favours moments, and an order of charges or orbitals that would open a gap can be missed."]}, "run_times": {"relaxation_and_ground_state": ["The learned potential PET-OMat, first guess at the structure, which DFT may not use (10 atoms): 11 s on 4 vCPUs (Intel Xeon).", "r²SCAN+U single point, 11 runs (10 atoms, spin-polarised): from 65 s (81 k-points) to 11 min (256 k-points, light settings) on 4 vCPUs (Intel Xeon), summing to 47 min.", "r²SCAN+U single point, 26 runs (spin-polarised): from 59 s (10 atoms, 245 k-points, light settings) to 48 min (20 atoms, 384 k-points) on 16 vCPUs, summing to 3.8 h.", "r²SCAN+U search for the lowest filling of the orbitals, 3 runs (10 atoms, spin-polarised, light settings): from 26 s (25 k-points) to 3.2 min (3×3×3 k-mesh) on 4 vCPUs (Intel Xeon), summing to 4.6 min.", "r²SCAN+U relaxation, 5 runs (10 atoms, spin-polarised): from 52 s (700 k-points, 2 steps) to 28 min (770 k-points, 8 steps) on 16 vCPUs, summing to 37 min.", "r²SCAN+U relaxation, 5 runs (spin-polarised): from 17 min (10 atoms, 360 k-points, 8 steps) to 54 min (10 atoms, 770 k-points, 11 steps) on 32 vCPUs (Intel Xeon), summing to 2.5 h.", "r²SCAN+U single point, with its SCF unconverged, 4 runs (spin-polarised): from 41 s (10 atoms, 196 k-points, light settings) to 4.7 min (20 atoms, 126 k-points, light settings) on 16 vCPUs, summing to 11 min.", "r²SCAN+U single point, with its SCF unconverged (10 atoms, 200 k-points, spin-polarised, light settings): 3.0 min on 4 vCPUs (Intel Xeon).", "r²SCAN+U relaxation, with its SCF unconverged, 5 runs (spin-polarised): from 76 s (10 atoms, 360 k-points) to 4.6 min (10 atoms, 770 k-points) on 16 vCPUs, summing to 14 min.", "r²SCAN+U single point with band energies, 3 runs (10 atoms, 770 k-points, spin-polarised): from 6.5 min (bands at 494 k-points) to 7.3 min (bands at 495 k-points) on 16 vCPUs (Intel Xeon), summing to 21 min.", "r²SCAN+U single point with density of states (10 atoms, 180 k-points, 1,440-point k-mesh for the density of states, spin-polarised): 1.9 min on 16 vCPUs (Intel Xeon).", "r²SCAN+U+SOC single point with density of states, with its SCF unconverged (10 atoms, 180 k-points, 1,440-point k-mesh for the density of states): 4.8 min on 16 vCPUs (AMD EPYC).", "r²SCAN+U+SOC single point with density of states (10 atoms, 180 k-points, 1,440-point k-mesh for the density of states): 7.5 min on 32 vCPUs (Intel Xeon).", "Together these used 171 vCPU-hours."]}}